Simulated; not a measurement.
{"formula": "Tl5PS4Br2", "space_group": "Amm2", "property": "refractive index and optical absorption", "method": {"name": "r²SCAN+rVV10 by independent particles, moved to HSE06's gap, without excitons, local fields, phonons or spin–orbit coupling", "program": "dft", "known_error": "In our tests on 54 crystals with direct gaps over 1.2 eV, it missed the refractive index measured below the gap by 3% on average, while Abbe numbers were about a quarter too high, and absorption near the edge was often only half the measured."}, "notes": ["Local fields, which are strong in a molecule or a molecular ion, would lower the index most along its bonds, and can halve the birefringence. If p, d or f levels of Tl form a band edge, spin–orbit coupling mixes them, which can brighten a weak or forbidden transition, though not one that parity forbids, and can shrink the spread between polarisations.", "The onsets share the error of HSE06's gap. In our tests on 150 semiconductors to which it gave 1 to 4 eV, HSE06 missed the measured gap by 0.3 eV on average, and was up to about 1 eV too narrow in ionic ones.", "In our tests on five halides of Tl or Pb, HSE06's gap with the coupling was 0.4 to 1.0 eV narrower than the measured one.", "Coordinates of k are in the reciprocal axes of the conventional cell.", "The remaining notes are on the crystal's structure and ground state.", "Without spin–orbit coupling, the gap in r²SCAN+rVV10 of a halide of Tl or Pb is typically about 10% too narrow.", "With spin–orbit coupling a gap in r²SCAN+rVV10 is usually too narrow, so it needn't be nearer the real one than the gap without."], "caution": "Some of these results are doubtful; see the notes after them.", "values": {"refractive_index_at_long_wavelengths": 2.45, "electronic_permittivity": 6.03, "refractive_index_at_589_nm": 2.68, "refractive_index_at_589_nm_by_polarisation": {"along a": 2.69, "along b": 2.78, "along c": 2.56}, "birefringence_at_long_wavelengths": 0.128, "birefringence_at_589_nm": 0.215, "abbe_number": null, "onset_of_direct_absorption_at_1_per_μm_eV": 2.45, "onset_above_band_gap_eV": 0.5, "onset_of_direct_absorption_at_10_per_μm_eV": 3.11, "direct_absorption_at_589_nm_per_μm": 0.12, "efficiency_of_an_ideal_solar_cell_0.5_μm_thick_by_direct_absorption_percent": 12.7}, "structure": {"cell": {"a": 9.427, "b": 9.593, "c": 7.972}, "sites": [["Tl", "2a", 0, 0, 0], ["Tl", "8f", 0.268, 0.1849, 0.4226], ["P", "2b", 0.5, 0, -0.015], ["S", "4c", 0.3206, 0, 0.8393], ["S", "4e", 0.5, 0.1762, 0.1321], ["Br", "4d", 0, 0.2048, 0.6895]], "relaxed_in": "r²SCAN+rVV10", "starting_structure": "a calculated one from the Alexandria database"}, "ground_state": {"method": "r²SCAN+rVV10", "program": "dft", "energy_above_hull_meV_per_atom": 50, "magnetic_order": "none"}, "notes_on_the_results": {"notes": ["Every transition is moved up by 0.45 eV, which makes the least direct gap 2.08 eV, as in HSE06. The band gap in HSE06 is 1.94 eV, and without phonons nothing is absorbed between the two.", "The transition across r²SCAN+rVV10's least direct gap, at the zone-boundary point k = (0.5, 1, 0), is weak: its Kane energy 2|p|²/m is 0.32 eV, as a mean over polarisations (0.97 along a, 0.00 along b and 0.00 along c). The first transition at that point whose mean Kane energy is 1 eV or more lies 0.48 eV higher.", "Direct absorption that is under 1 per μm, but can still matter in a thick piece, begins at the least direct gap of 2.08 eV.", "Some polarisation reaches 1 per μm at 2.22 eV, and at 2.53 eV all of them do, a spread of 0.31 eV. By axis, it is first reached at 2.22 eV along a, 2.44 eV along b and 2.53 eV along c.", "Up to 9 eV, the mean ε₂, smoothed by 0.1 eV, has a peak of 10 at 5.3 eV.", "Light of 589 nm lies above the direct gap, so the index there is the real part of a complex one, which we haven't tested and which can change fast with the wavelength. The mean index rises by 0.2189 from 656 to 486 nm, for an Abbe number of 7.7, which doesn't count, since the crystal absorbs at or near those wavelengths.", "Sunlight (AM1.5G) offers 15.9 mA/cm² above the band gap of 1.94 eV, of which a film 500 nm thick on a mirror, with no reflection at its front, absorbs 8.5 by direct transitions. With only the radiative loss of a perfect absorber with that gap, a film's efficiency would be 12.7%.", "Spin–orbit coupling, which is left out, narrows the least direct gap by 0.11 eV, and may move the onsets by as much.", "The remaining notes are on the crystal's structure and ground state.", "The crystal's relaxation moved far from the starting structure."]}, "run_times": {"this_property": ["HSE06 single point with band energies (12 atoms, 32 k-points, bands at 1 k-point): 26 s on 16 vCPUs (Intel Xeon).", "r²SCAN+rVV10 single point with independent-particle optics (12 atoms, 63 k-points, 118 bands, k·p interpolation between the k-points): 97 s on 4 vCPUs (Intel Xeon).", "r²SCAN+rVV10 single point with independent-particle optics (12 atoms, 63 k-points, 1 k-point for the optics, 23 empty bands): 59 s on 4 vCPUs (Intel Xeon).", "Together these used 17 vCPU-minutes."]}}